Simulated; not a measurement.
{"formula": "Ni0.733Co0.267Al", "space_group": "Pm-3m", "property": "random alloy", "of": {"alloy": "Ni1-xCoxAl", "x": 0.267}, "method": {"name": "r²SCAN on a special quasirandom cell of 60 atoms, at 0 K and without the entropy of mixing", "program": "The DFT code, and icet 4.0 for the arrangement", "known_error": "We have no test on such alloys, and in our tests on eight alloys of two metals, the mixing energy missed the measured or fitted one by 17 meV per atom on average, and by 48 in Cu–Au."}, "notes": ["The cell's spins were started in the antiferromagnetic order that was found for CoAl. No other start was tried, so a lower state may exist, and a real alloy's spins may be disordered. The mixing energy is taken from each end member's own lowest state, which for NiAl has no moments.", "In our tests on metals, r²SCAN made strong magnets' moments 14% too large on average, and gave moments to many that have no magnetic order, which can also shift a mixing energy.", "The distances are means over each shared site's 8 nearest atoms.", "The formation energy is relative to ferromagnetic fcc Co (lower in r²SCAN than its usual form), ferromagnetic fcc Ni and fcc Al.", "r²SCAN puts the magnetic metals Cr, Fe and Co too low in energy beside many of their compounds, so one that has been made can seem unstable, most of all where that element is among its competing phases. In our tests, the formation energies of CoSb, Co₂P, Zr₂Co, HfCo₂, FeGe, FeSi and Cr₃Si lay about 0.1 to 0.2 eV per atom above measured ones, but those of Pt's alloys with Cr or Fe (CrPt₃, FePt, FePt₃ and Fe₃Pt) lay about as far below."], "values": {"mixing_energy_meV_per_atom": 10.8, "interaction_parameter_eV_per_shared_site": 0.111, "formation_energy_eV_per_atom": -0.628, "net_spin_moment_μB_per_atom": 0.0, "mean_sizes_of_spin_moments_in_atomic_spheres_μB": {"Co": 1.03, "Ni": 0.06}, "density_g_per_cm3": 6.08, "volume_Å3_per_atom": 11.72, "volume_above_vegards_law_percent": 0.7, "mean_nearest_neighbour_distances_Å": {"Ni–Al": 2.48, "Co–Al": 2.48}}, "structure": {"cell": {"a": 2.862}, "sites": [[{"Ni": 0.733, "Co": 0.267}, "1a", 0, 0, 0], ["Al", "1b", 0.5, 0.5, 0.5]], "relaxed_in": "r²SCAN", "starting_structure": "one between the relaxed NiAl and CoAl, both begun in the structure of NiAl, which is a measured one from the Crystallography Open Database"}, "ground_state": {"method": "r²SCAN", "program": "dft", "energy_above_hull_meV_per_atom": 14}, "notes_on_the_results": {"notes": ["Among measured and predicted phases the hull is of CoNiAl2 (Fm-3m) and NiAl (Pm-3m), and lies 3 meV per atom below the end members in this structure, from which the mixing energy is taken.", "The mixing energy takes the end members on the cell's own k-points, and would be 10.8 meV per atom with them on their usual meshes. In our tests on small cells of metals, the k-points left errors of up to 4 meV per atom in the mixing energy.", "The structure is the supercell's average, in NiAl's symmetry, and the atoms lie up to 0.04 Å from its sites. A learned potential took the relaxation's first steps, and DFT finished it."]}, "run_times": {"this_property": ["r²SCAN single point, 4 runs (2 atoms): from 3 s (500 k-points, spin-polarised) to 3 s (2,916 k-points, spin-polarised, light settings) on 4 vCPUs (Intel Xeon), summing to 12 s.", "r²SCAN relaxation, 2 runs (2 atoms, 5 steps): 4 s (3,456 k-points) and 5 s (9,826 k-points) on 4 vCPUs (Intel Xeon).", "r²SCAN single point with band energies (2 atoms, 2,048 k-points, bands at 288 k-points): 3 s on 4 vCPUs (Intel Xeon).", "The learned potential PET-OMat, first guess at the structure, which DFT may not use (2 atoms): 10 s on 4 vCPUs (AMD EPYC).", "r²SCAN single point, 10 runs: from 4 s (2 atoms, 500 k-points, spin-polarised) to 25 s (2 atoms, 4,500 k-points) on 4 vCPUs (AMD EPYC), summing to 80 s.", "r²SCAN single point, 3 runs (spin-polarised): from 7 s (8 atoms, 864 k-points, light settings) to 9.7 min (60 atoms, 150 k-points) on 16 vCPUs (AMD EPYC), summing to 10 min.", "r²SCAN relaxation, 4 runs (spin-polarised): from 9 s (2 atoms, 4,000 k-points, 5 steps) to 16 s (2 atoms, 10,976 k-points, 4 steps) on 4 vCPUs (AMD EPYC), summing to 46 s.", "r²SCAN relaxation, 2 runs (spin-polarised): 13 s (4 atoms, 5,488 k-points, 5 steps) and 5.2 min (60 atoms, 60 k-points, 4 steps) on 16 vCPUs (AMD EPYC).", "r²SCAN single point with band energies (4 atoms, 5,488 k-points, bands at 405 k-points, spin-polarised): 10 s on 16 vCPUs (AMD EPYC).", "The learned potential PET-OMat, relaxations of the shaken end members, with the choice of their supercell (60 atoms): 23 s on 4 vCPUs (AMD EPYC).", "icet and the learned potential PET-OMat, search for a special quasirandom structure, and its relaxation to start DFT from (60 atoms): 29 s on 4 vCPUs (AMD EPYC).", "Together these used 4.4 vCPU-hours.", "Its runs, timed or not, include those on its pure end members."]}}